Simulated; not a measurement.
{"formula": "K2Li2HfS4", "space_group": "C2/m", "property": "Bader charges", "method": {"name": "r²SCAN, with Bader's analysis of the density", "program": "our DFT code", "known_error": "In our tests on over 100 crystals, our DFT code's and VASP's mean charges of an element differed by 0.01 e in the median, and by about 0.3 e at most, in perchlorates, where our DFT code's match a calculation with all the electrons."}, "notes": ["Sites are numbered by element in the order of the structure's list, and are given only where an element's atoms differ by 0.05 e or more.", "A Bader charge is not an oxidation state: in a salt it's usually smaller, and in an alloy it also counts how the atoms share the space.", "Our own script averages the atoms' charges, and gives any maximum of the density on a bond between two like atoms of a non-metal or metalloid to those atoms.", "The values leave out spin–orbit coupling.", "The remaining notes are on the crystal's structure and ground state.", "The gap in r²SCAN is typically 20 to 30% too narrow, by our tests."], "values": {"mean_charges_e": {"K": 0.82, "Li": 0.87, "Hf": 2.28, "S": -1.41}, "charges_of_unlike_sites_e": {"S1": -1.48, "S2": -1.35}, "mean_basin_volumes_Å3": {"K": 21.0, "Li": 3.3, "Hf": 12.6, "S": 32.7}}, "structure": {"cell": {"a": 14.331, "b": 3.862, "c": 7.394, "beta": 110.15}, "sites": [["K", "4i", 0.1378, 0, 0.5599], ["Li", "4i", 0.319, 0, 0.0161], ["Hf", "2a", 0, 0, 0], ["S", "4i", 0.189, 0, 0.1679], ["S", "4i", 0.4855, 0, 0.2253]], "relaxed_in": "r²SCAN", "starting_structure": "a calculated one from the Alexandria database"}, "ground_state": {"method": "r²SCAN", "program": "our DFT code", "energy_above_hull_meV_per_atom": 0, "magnetic_order": "none"}, "run_times": {"this_property": ["Our DFT code, r²SCAN single point with Bader charges (9 atoms, 200 k-points): 25 s on 4 vCPUs (Intel Xeon)."]}}